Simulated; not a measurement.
{"formula": "SrPdIn2", "space_group": "Cmcm", "property": "surface energy and work function", "of": {"face": "(0 0 1)", "terminations": ["half a plane of In, with In at 0.87 Å beneath it as cut", "half a plane of In, with SrPd at 1.55 Å beneath it as cut"]}, "method": {"name": "r²SCAN on a slab", "program": "dft", "known_error": "In our r²SCAN tests, work functions were 0.2 eV too low on average and up to 0.7 (37 faces of 16 crystals), and five elements' mean surface energies within 21% of measurement; compounds' are untested."}, "notes": ["The surface stress is rough: in our test on one face of a metal, it went from 0.8 to 1.9 N/m with the mesh and the thickness.", "The cut leaves half of one plane on each side, and a face that ends in a whole plane can have very different values.", "The slab's two sides differ, so its energy and stress are their means, and any pair of numbers is in the order of the terminations.", "The slab is bare and stoichiometric. A learned potential (PET-OMat) chose its cut and starting positions, from which r²SCAN relaxed it, with its middle held. A reconstruction may have been missed, and no other thickness was tried."], "structure": {"cell": {"a": 4.53, "b": 11.004, "c": 7.934}, "sites": [["Sr", "4c", 0, 0.0592, 0.25], ["Pd", "4c", 0, 0.78, 0.25], ["In", "8f", 0, 0.3461, 0.0548]], "relaxed_in": "r²SCAN", "starting_structure": "a calculated one from the Materials Project", "slab": {"atoms": 32, "thickness_A": 15.9, "surface_cell": {"a": 4.53, "b": 11.0, "gamma": 90.0}}}, "values": {"mean_surface_energy_J_per_m2": 0.98, "work_function_eV": [4.0, 3.47], "mean_tensile_surface_stress_averaged_over_directions_N_per_m": 0.6, "outer_atoms_move_out_from_slab_middle_A": [{"In": -0.26}, {"In": -0.12}]}, "ground_state": {"method": "r²SCAN", "program": "dft", "energy_above_hull_meV_per_atom": 0, "magnetic_order": "none"}, "notes_on_the_results": {"notes": ["The cut breaks 18.1 Sr–In (3.47 to 3.61 Å), 10.0 Pd–In (2.79 to 2.84 Å) and 8.0 In–In (3.10 to 3.50 Å) bonds per nm², for the two new faces together.", "Another cut of this face gives 1.0 J/m², as the mean of its two sides.", "Another cut of this face gives 1.0 J/m²."]}, "run_times": {"this_property": ["The learned potential PET-OMat, first guess at the structure, which DFT may not use (8 atoms): 8 s on 4 vCPUs (AMD EPYC).", "The learned potential PET-OMat, screening and relaxations of candidate slabs, 3 runs (at most 112 atoms): from 22 s (1 face) to 2.2 min (14 faces) on 16 vCPUs, summing to 3.0 min.", "r²SCAN relaxation in a fixed cell, 5 runs (cell with vacuum): from 19 s (16 atoms, 64 k-points, 4 steps) to 86 s (32 atoms, 32 k-points, 4 steps) on 16 vCPUs (AMD EPYC), summing to 4.2 min.", "r²SCAN single point, 9 runs: from 12 s (8 atoms, 1,008 k-points) to 89 s (32 atoms, 60 k-points, cell with vacuum) on 16 vCPUs (AMD EPYC), summing to 5.9 min.", "Together these used 3.5 vCPU-hours.", "These runs were for 5 cuts of its faces together."]}}